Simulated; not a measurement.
{"formula": "K8I3Cl4", "space_group": "C2/m", "property": "relaxed structure and formation energy", "method": {"name": "r²SCAN+rVV10", "program": "dft"}, "notes": ["A learned potential took the relaxation's first steps, and DFT finished it. No distortion of lower symmetry was looked for, except any that an order of spins or orbitals brings, so the crystal may be unstable against one.", "The values with spin–orbit coupling rest on a further run, with no atom moved and the spins started along c. All the others leave it out.", "A label such as K1 counts that element's sites, in the structure's order.", "The formation energy is relative to bcc K, solid I₂ and Cl₂ molecules.", "Our list of phases has no other structure of this formula, so none was compared.", "Its gap is called direct or indirect in the zone of the magnetic cell, which is twice as large as the crystal's primitive cell and folds its bands.", "r²SCAN+rVV10 can choose the wrong magnetic order, or give one to a crystal that really has none."], "structure": {"cell": {"a": 13.262, "b": 13.274, "c": 9.368, "beta": 134.78}, "sites": [["K", "4g", 0, 0.2606, 0], ["K", "4h", 0, 0.2558, 0.5], ["K", "4i", 0.2632, 0, 0.5187], ["K", "4i", 0.27, 0, 0.0179], ["I", "2a", 0, 0, 0], ["I", "4e", 0.25, 0.25, 0], ["Cl", "2b", 0, 0.5, 0], ["Cl", "2d", 0, 0.5, 0.5], ["Cl", "4f", 0.25, 0.25, 0.5]], "relaxed_in": "r²SCAN+rVV10", "before_relaxation": {"source": "a calculated one from the Alexandria database", "space_group": "C2/m", "cell": {"a": 13.564, "b": 13.591, "c": 9.561, "beta": 134.63}, "sites": [["K", "4g", 0, 0.2597, 0], ["K", "4h", 0, 0.2575, 0.5], ["K", "4i", 0.2629, 0, 0.5173], ["K", "4i", 0.2717, 0, 0.0217], ["I", "2a", 0, 0, 0], ["I", "4e", 0.25, 0.25, 0], ["Cl", "2b", 0, 0.5, 0], ["Cl", "2d", 0, 0.5, 0.5], ["Cl", "4f", 0.25, 0.25, 0.5]]}}, "values": {"formation_energy_eV_per_atom": -1.829, "energy_above_hull_meV_per_atom": 69, "cohesive_energy_eV_per_atom": 2.96, "band_gap_eV": 0.48, "gap_is_direct": false, "least_direct_gap_eV": 0.74, "density_g_per_cm3": 2.37, "volume_Å3_per_atom": 39.02, "magnetic_order": "antiferromagnetic", "kind_of_order_is_decided_in_this_method": true, "net_moment_μB_per_formula_unit": 0.0, "formation_energy_with_spin_orbit_eV_per_atom": -1.823, "band_gap_with_spin_orbit_eV": 0.48, "dimensions_of_bonding": 3, "is_polar": false, "nearest_neighbours_Å": {"K–Cl": 3.17, "K–I": 3.32}, "neighbours": {"K1": "3 Cl (1 at 3.18 and 2 at 3.33 Å) and 3 I (2 at 3.32 and 1 at 3.46 Å) [KCl₃I₃ octahedron]", "K2": "3 Cl (1 at 3.24 and 2 at 3.32 Å) and 2 I at 3.33 Å [KCl₃I₂ square pyramid]", "K3": "4 Cl (1 at 3.20, 1 at 3.27 and 2 at 3.32 Å) and 1 I at 3.45 Å [KCl₄I square pyramid]", "K4": "2 Cl at 3.17 and 3.21 Å and 3 I (2 at 3.32 and 1 at 3.47 Å) [KCl₂I₃ square pyramid]", "I1": "6 K (2 at 3.45, 2 at 3.46 and 2 at 3.47 Å)", "I2": "6 K (4 at 3.32 and 2 at 3.33 Å)", "Cl1": "6 K (2 at 3.17, 2 at 3.18 and 2 at 3.20 Å)", "Cl2": "6 K (2 at 3.21, 2 at 3.24 and 2 at 3.27 Å)", "Cl3": "6 K (4 at 3.32 and 2 at 3.33 Å)"}, "lowest_mixture_of_other_formulas": [{"formula": "KCl", "space_group": "Fm-3m", "share_of_atoms": 0.533, "formation_energy_eV_per_atom": -2.288, "structure_is_from": "the Materials Project"}, {"formula": "KI", "space_group": "Fm-3m", "share_of_atoms": 0.4, "formation_energy_eV_per_atom": -1.693, "structure_is_from": "the Materials Project"}, {"formula": "K", "share_of_atoms": 0.067}], "energy_above_that_mixture_meV_per_atom": 69}, "notes_on_the_results": {"notes": ["The hull is built from a list of measured and predicted phases of these elements, in the same method. Most of those were relaxed by a learned potential and then loosely by DFT, which in a few left the potential's cell as it was. Unlike the crystal, the competing phases and elements weren't searched for opposed orders of spins that no one atom holds, which could lower some of them.", "Each spin is spread over several atoms or lies between them. The spin density's absolute value adds up to 0.92 μB per formula unit, and the moments within atomic spheres, without their signs, to 0.09. The state that counts as parallel spins has a net moment of 1.00 μB per formula unit."], "on_the_method": {"known_error": "On compounds with a large volume per atom in our tests, it missed measured formation enthalpies by 0.06 eV per atom and volumes by 1.7% on average. Its competing phases and elements may have used any of our builds. Put on one zero, their energies agreed within 0.13 meV per atom in nine of ten, but about one magnetic run in fifty ended in another state."}}, "run_times": {"relaxation_and_ground_state": ["The learned potential PET-MAD, first guess at the structure, which DFT may not use (15 atoms): 12 s on 4 vCPUs (AMD EPYC).", "r²SCAN+rVV10 single point, 2 runs (15 atoms): 19 s (3×3×3 k-mesh, light settings) and 33 s (16 k-points, spin-polarised) on 4 vCPUs (Intel Xeon).", "r²SCAN+rVV10 single point, 8 runs (spin-polarised, light settings): from 8 s (15 atoms, 3×3×3 k-mesh) to 30 s (30 atoms, 18 k-points) on 16 vCPUs (Intel Xeon), summing to 2.2 min.", "r²SCAN+rVV10 relaxation, 5 runs (15 atoms): from 21 s (4×4×4 k-mesh, 4 steps) to 48 s (180 k-points, spin-polarised, 2 steps) on 16 vCPUs (Intel Xeon), summing to 2.8 min.", "r²SCAN+rVV10 single point, 15 runs (spin-polarised, light settings): from 26 s (15 atoms, 32 k-points) to 2.1 min (30 atoms, 16 k-points) on 4 vCPUs (Intel Xeon), summing to 17 min.", "r²SCAN+rVV10 single point, 6 runs (30 atoms, spin-polarised): from 47 s (90 k-points) to 6.8 min (96 k-points) on 16 vCPUs, summing to 16 min.", "r²SCAN+rVV10 relaxation (30 atoms, 96 k-points, spin-polarised, 2 steps): 73 s on 16 vCPUs (Intel Xeon).", "r²SCAN+rVV10 single point with band energies, 3 runs (30 atoms, spin-polarised): from 30 s (16 k-points, bands at 10 k-points) to 7.0 min (96 k-points, bands at 44 k-points) on 16 vCPUs (Intel Xeon), summing to 8.9 min.", "r²SCAN+rVV10+SOC single point with band energies (30 atoms, 16 k-points, bands at 10 k-points): 16 min on 16 vCPUs (Intel Xeon).", "Together these used 14 vCPU-hours."]}}